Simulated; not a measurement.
{"formula": "GdI2Br", "space_group": "C2/m", "property": "effective masses", "method": {"name": "r²SCAN+rVV10 without spin–orbit coupling or phonons, as the bare bands' conductivity masses, averaged over each edge's carriers at 300 K", "program": "The DFT code and BoltzTraP2 26.3.1"}, "notes": ["The layers lie in the ab plane.", "A carrier's mass is the harmonic mean over directions.", "The distance to the next band is the least at one k-point, among the states within 0.1 eV of the edge.", "Spin–orbit coupling on its heavy atoms can change the masses markedly.", "The moments are held in their order, which a real crystal may have lost at 300 K. Another order, even of nearly the same energy, can halve or double a heavy mass.", "Values are capped at 50 mₑ. A heavier mass is only rough, and the interpolation's noise can make it far too light.", "Coordinates of k are in the reciprocal axes of the conventional cell.", "The remaining notes are on the crystal's structure and ground state.", "The gap of a halide in r²SCAN+rVV10 is typically 25 to 35% too narrow, by our tests.", "With spin–orbit coupling a gap in r²SCAN+rVV10 is usually too narrow, so it needn't be nearer the real one than the gap without.", "r²SCAN+rVV10 can choose the wrong magnetic order, or give one to a crystal that really has none."], "caution": "Some of these results are doubtful; see the notes after them.", "structure": {"cell": {"a": 7.546, "b": 12.703, "c": 7.321, "beta": 109.38}, "sites": [["Gd", "4g", 0, 0.1632, 0], ["I", "8j", 0.2487, 0.1681, 0.7461], ["Br", "4i", 0.2149, 0, 0.2337]], "relaxed_in": "r²SCAN+rVV10", "starting_structure": "a calculated one, made by putting other elements into a structure from the Materials Project or the Crystallography Open Database and relaxing it with the learned potential PET-OMat"}, "values": {"electron_mass_mₑ": "over 50", "electron_masses_by_direction_mₑ": {"along b": "over 50", "at 2° from a": "over 50", "at 2° from the normal to the ab plane": "over 50"}, "electron_mass_within_layers_mₑ": "over 50", "electron_density_of_states_mass_mₑ": 40, "effective_density_of_conduction_states_at_300_K_per_cm3": 6.4e+21, "conduction_bottom_at": "zone-boundary point k = (0, 1, 0.5)", "distance_to_the_next_conduction_band_of_its_spin_eV": 0.01, "hole_mass_mₑ": 1.2, "hole_masses_by_direction_mₑ": {"at 2° from [101]": 0.61, "along b": 2.2, "at 4° from [10−1]": 2.5}, "hole_mass_within_layers_mₑ": 1.5, "hole_density_of_states_mass_mₑ": 1.3, "effective_density_of_valence_states_at_300_K_per_cm3": 3.9e+19, "valence_top_at": "zone-boundary point k = (0, 1, 0)", "distance_to_the_next_valence_band_of_its_spin_eV": 0.32}, "ground_state": {"method": "r²SCAN+rVV10", "program": "dft", "energy_above_hull_meV_per_atom": 18, "magnetic_order": "antiferromagnetic"}, "notes_on_the_results": {"notes": ["Electrons, whose edge lies at the zone-boundary point k = (0, 1, 0.5): 280 mₑ along b, 310 at 2° from a and 760 at 2° from the normal to the ab plane, with a harmonic mean of 370. Within the layers the mass runs from 280 mₑ along b to 310 along a, with a harmonic mean of 290. Their density-of-states mass, with all bands and valleys, is 40.4 mₑ. At the edge's own wavevector, the next band of its spin lies 0.05 eV higher. Among the states within 0.1 eV of the edge, that vertical distance falls to about 0.01 eV.", "HSE06 puts the conduction bottom at zone-boundary point k = (0.5, 0.5, −0.5), so the electrons' masses may differ from these.", "The conduction bottom is probably gadolinium's empty 4f level, as it chiefly was in 161 of the 162 similar crystals with such heavy electrons whose edges we analysed. The electrons' masses then depend strongly on where that level falls, and in one repeat a second code's was nearly three times as heavy."], "on_the_method": {"known_error": "We have no test on magnets or on bands as narrow as its electrons', whose masses depend strongly on the functional, and whose real carriers often hop as small polarons."}}, "run_times": {"this_property": ["r²SCAN+rVV10 single point with band energies, 5 runs (8 atoms, 5×5×5 k-mesh, spin-polarised): from 16 s (bands at 55 k-points) to 58 s (bands at 254 k-points) on 16 vCPUs, summing to 3.4 min.", "BoltzTraP2, band interpolation and Boltzmann transport (8 atoms, 22 bands, 545 irreducible k-points): 13 s on 4 vCPUs (AMD EPYC).", "Together these used 55 vCPU-minutes."]}}